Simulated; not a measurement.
{"formula": "Gd3CmZr4O14", "space_group": "R-3m", "property": "Mössbauer parameters", "of": {"nucleus": "155Gd"}, "method": {"name": "r²SCAN", "program": "dft", "known_error": "In our tests its isomer shifts missed 17 measured ones by 0.02 mm/s on average, of a range of 0.7."}, "notes": ["The parameters are for atoms at rest. Velocities are for the γ ray of 86.5 keV. The coupling is eQVzz, for the ground level's tabulated quadrupole moment Q of +1270 mb (Stone, IAEA, INDC(NDS)-0833, 2021).", "The isomer shift is against a source in SmPd₃, from the density at the nucleus by a straight line that is fitted to the measured shifts of 17 sites. Thirteen of those sites are in closely related silicides, and none is in an oxide. In our tests on three metals, Vzz was 0.4 to 1.6 times the measured one.", "Spin–orbit coupling is left out, which can move the gradients at and beside Gd and Cm. In our tests it moved some heavy elements' by next to nothing, and Bi's in Bi₂Se₃ by over half.", "The gradients are those of the magnetic state, whose order, uneven filling of the orbitals or slight distortion can give a site a gradient or an asymmetry that the structure's symmetry forbids.", "The remaining notes are on the crystal's structure and ground state.", "Nearly all the compounds of Cm from which the hull is built are copies of like elements' compounds, so a missing competing phase is likelier than usual.", "The gap in r²SCAN is typically 20 to 30% too narrow, by our tests.", "With spin–orbit coupling a gap in r²SCAN is usually too narrow, so it needn't be nearer the real one than the gap without.", "r²SCAN can choose the wrong magnetic order, or give one to a crystal that really has none."], "caution": "The crystal's structure or ground state is in some doubt; see the notes after the results.", "structure": {"cell": {"a": 7.495, "c": 18.352}, "sites": [["Gd", "9d", 0.5, 0, 0.5], ["Cm", "3a", 0, 0, 0], ["Zr", "3b", 0, 0, 0.5], ["Zr", "9e", 0.5, 0, 0], ["O", "6c", 0, 0, 0.1271], ["O", "18h", 0.1414, 0.8586, 0.4457], ["O", "18h", 0.141, 0.859, 0.6962]], "relaxed_in": "r²SCAN", "starting_structure": "a guess, made by putting other elements into another crystal's structure, with its cell estimated from like compounds, by learned potentials and a fit to DFT's volumes"}, "values": {"sites": {"Gd": {"isomer_shift_mm_per_s": 0.63, "quadrupole_coupling_mm_per_s": -9.21, "Vzz_1e21_V_per_m2": -20.9, "asymmetry": 0.04, "Vzz_axis": "towards a neighbouring O"}}}, "ground_state": {"method": "r²SCAN", "program": "dft", "energy_above_hull_meV_per_atom": 14, "magnetic_order": "ferrimagnetic", "kind_of_order_is_decided_in_this_method": false}, "notes_on_the_results": {"notes": ["No hyperfine field is given, since in our tests at Eu and Gd its contact part was 3 to 8 times the whole measured field.", "The remaining notes are on the crystal's structure and ground state.", "The magnetic order is undecided, since the lowest states are too close to rank with confidence."]}, "run_times": {"this_property": ["r²SCAN single point with electric field gradients (22 atoms, 128 k-points, spin-polarised): 34 s on 16 vCPUs (Intel Xeon)."]}}